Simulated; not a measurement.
{"formula": "C9H14N4O", "space_group": "P-1", "property": "relaxed structure and formation energy", "method": {"name": "r²SCAN+rVV10", "program": "dft", "known_error": "On molecular and organic crystals with hydrogen in our tests, none with a Hubbard U, it put 14 formation energies 0.1 eV per atom below their measured enthalpies, and made volumes 5% too small, on average. Its competing phases and elements may have used any of our builds. Put on one zero, their energies agreed within 0.13 meV per atom in nine of ten, but about one magnetic run in fifty ended in another state."}, "notes": ["The hull is built from a list of measured and predicted phases of these elements, in the same method. Most of those were relaxed by a learned potential and then loosely by DFT, which in a few left the potential's cell as it was.", "The formation energy leaves out zero-point energy, which matters with so much hydrogen, and in our tests those of compounds rich in N–H bonds lay 0.06 to 0.19 eV per atom below their measured enthalpies.", "The cohesive energy is relative to free atoms, and not to free molecules.", "An organic compound can lie far above the hull and still keep, since its bonds change only over high barriers.", "The groups are judged by their atoms' distances, and leave out bonds to metals.", "A label such as C1 counts that element's sites, in the structure's order.", "The formation energy is relative to graphite, H₂ molecules, O₂ molecules and N₂ molecules.", "Our list of phases has no other structure of this formula, so none was compared.", "In a crystal of molecules, the gap in r²SCAN+rVV10 was typically 35 to 45% narrower than by G₀W₀ in our tests."], "structure": {"cell": {"a": 6.325, "b": 8.109, "c": 9.042, "alpha": 105.7, "beta": 91.21, "gamma": 93.62}, "sites": [["C", "2i", -0.0132, 0.3457, 0.1416], ["C", "2i", 0.05, 0.422, 0.3142], ["C", "2i", 0.2062, 0.1124, 0.1244], ["C", "2i", 0.2518, 0.025, 0.6669], ["C", "2i", 0.278, 0.3802, 0.3413], ["C", "2i", 0.2792, 0.1829, 0.2966], ["C", "2i", 0.3489, 0.3675, 0.0683], ["C", "2i", 0.4244, 0.4523, 0.2376], ["C", "2i", 0.484, 0.1172, 0.3288], ["H", "2i", -0.0149, 0.1432, 0.6484], ["H", "2i", 0.056, 0.6323, 0.6145], ["H", "2i", 0.0488, 0.5526, 0.9113], ["H", "2i", 0.039, 0.561, 0.3486], ["H", "2i", 0.0647, 0.0254, 0.1135], ["H", "2i", 0.1135, 0.1952, 0.8319], ["H", "2i", 0.1542, 0.7437, 0.8747], ["H", "2i", 0.1654, 0.1364, 0.3688], ["H", "2i", 0.312, 0.4645, 0.0101], ["H", "2i", 0.3295, 0.0415, 0.058], ["H", "2i", 0.3275, 0.4335, 0.4622], ["H", "2i", 0.4197, 0.5918, 0.2668], ["H", "2i", 0.4112, 0.5734, 0.7423], ["H", "2i", 0.4693, 0.2912, 0.0025], ["O", "2i", 0.4165, 0.8138, 0.5345], ["N", "2i", 0.12, 0.1516, 0.7142], ["N", "2i", 0.1573, 0.2513, 0.0569], ["N", "2i", 0.2354, 0.9093, 0.5315], ["N", "2i", 0.423, 0.0102, 0.7579]], "relaxed_in": "r²SCAN+rVV10", "before_relaxation": {"source": "a measured one from the Crystallography Open Database", "space_group": "P-1", "cell": {"a": 6.607, "b": 8.216, "c": 9.287, "alpha": 105.52, "beta": 93.88, "gamma": 91.79}, "sites": [["C", "2i", 0.0034, 0.3478, 0.1467], ["C", "2i", 0.0718, 0.4205, 0.3143], ["C", "2i", 0.2194, 0.1178, 0.122], ["C", "2i", 0.2478, 0.0244, 0.6702], ["C", "2i", 0.2905, 0.3728, 0.3409], ["C", "2i", 0.2911, 0.1785, 0.2919], ["C", "2i", 0.3435, 0.3732, 0.0787], ["C", "2i", 0.4265, 0.4438, 0.2431], ["C", "2i", 0.4903, 0.1106, 0.3244], ["H", "2i", 0.007, 0.139, 0.661], ["H", "2i", 0.015, 0.627, 0.622], ["H", "2i", 0.032, 0.555, 0.895], ["H", "2i", 0.069, 0.545, 0.344], ["H", "2i", 0.105, 0.037, 0.105], ["H", "2i", 0.109, 0.19, 0.815], ["H", "2i", 0.127, 0.729, 0.871], ["H", "2i", 0.198, 0.132, 0.353], ["H", "2i", 0.302, 0.475, 0.033], ["H", "2i", 0.326, 0.058, 0.064], ["H", "2i", 0.332, 0.417, 0.445], ["H", "2i", 0.432, 0.563, 0.269], ["H", "2i", 0.435, 0.592, 0.739], ["H", "2i", 0.445, 0.308, 0.018], ["O", "2i", 0.4127, 0.8241, 0.5397], ["N", "2i", 0.1157, 0.1449, 0.7176], ["N", "2i", 0.1637, 0.2582, 0.0617], ["N", "2i", 0.2328, 0.9161, 0.5369], ["N", "2i", 0.4175, 0.0099, 0.7605]]}}, "values": {"formation_energy_eV_per_atom": -0.117, "energy_above_hull_meV_per_atom": 208, "cohesive_energy_eV_per_atom": 4.55, "band_gap_eV": 3.94, "gap_is_direct": false, "least_direct_gap_eV": 3.97, "density_g_per_cm3": 1.45, "volume_Å3_per_atom": 7.95, "magnetic_order": "none", "covalent_groups_of_non_metals_per_formula_unit": {"C9H14N4O": 1}, "dimensions_of_bonding": 0, "is_polar": false, "nearest_neighbours_Å": {"H–N": 1.02, "C–H": 1.09, "C–N": 1.3, "C–O": 1.34}, "neighbours": {"C1, C3 and C7": "2 H at 1.09 Å (107 to 108° apart), 1 N at 1.46 to 1.47 Å and 1 C at 1.55 to 1.56 Å (N–C–C 112°)", "C2 and C8": "2 H at 1.09 Å (107° apart) and 2 C at 1.53 to 1.55 Å (C–C–C 108 to 109°)", "C4": "3 N (1 at 1.32, 1 at 1.35 and 1 at 1.38 Å)", "C5 and C6": "1 H at 1.09 to 1.10 Å and 3 C at 1.48 to 1.56 Å", "C9": "1 N at 1.30 Å, 1 O at 1.34 Å and 1 C at 1.48 Å", "H1": "1 N at 1.02 Å, facing 1 N at 2.06 Å (N–H···N 164°)", "H2, H3, H4, H5, H7, H8, H9, H10, H11, H12, H13 and H14": "1 C at 1.09 to 1.10 Å", "H6": "1 N at 1.03 Å, facing 1 N at 1.97 Å (N–H···N 167°)", "O": "1 C at 1.34 Å and 1 N at 1.43 Å (C–O–N 106°)", "N1": "2 H at 1.02 and 1.03 Å (119° apart) and 1 C at 1.35 Å", "N2": "3 C (1 at 1.46 and 2 at 1.47 Å)", "N3": "1 C at 1.32 Å and 1 O at 1.43 Å (C–N–O 103°)", "N4": "2 C at 1.30 and 1.38 Å (103° apart)"}, "lowest_mixture_of_other_formulas": [{"formula": "NH3", "space_group": "P2_13", "share_of_atoms": 0.429, "formation_energy_eV_per_atom": -0.365, "structure_is_from": "the Materials Project"}, {"formula": "C", "share_of_atoms": 0.321}, {"formula": "NH3·H2O", "space_group": "Pbca", "share_of_atoms": 0.25, "formation_energy_eV_per_atom": -0.675}], "energy_above_that_mixture_meV_per_atom": 208}, "measured": ["Measured at an unlisted temperature: a = 6.607 Å, b = 8.216 Å, c = 9.287 Å, α = 105.52°, β = 93.88° and γ = 91.79° (Kooijman et al., Acta Crystallographica B, 1993; COD 2100912). The relaxed volume is 8.0% smaller. In the measured cell, the relaxed fractional coordinates put every atom but H within 0.15 Å of its measured place, and every H within 0.31 Å. A measured place of H is often rough, above all where it was found with X-rays, which hardly see H and put it too near the atom that it is bonded to."], "notes_on_the_results": {"notes": ["DFT reaches this structure both by itself and after a learned potential has taken the relaxation's first steps. No distortion of lower symmetry was looked for, except any that an order of spins or orbitals brings, so the crystal may be unstable against one.", "Its volume ends 8% smaller than in the measured structure from which it began. The calculation leaves out thermal and zero-point expansion.", "The strongest bonds, judged by their lengths, form separate C₉H₁₄ON₄ groups, and the shortest contact between those is H–N at 1.97 Å. Between atoms other than H it is N–N at 2.98 Å.", "No moments survive from a start with parallel spins.", "The band gap is indirect, from a point near k = (0.41, −0.53, 0.25) to a point near k = (0.13, 0.28, −0.44). The least direct gap lies at a point near k = (0.17, 0.36, −0.61). Here k is in the reciprocal axes of the conventional cell."]}, "run_times": {"relaxation_and_ground_state": ["The learned potential PET-MAD, first guess at the structure, which DFT may not use (56 atoms): 41 s on 4 vCPUs (AMD EPYC).", "r²SCAN+rVV10 single point, 2 runs (56 atoms, 24 k-points, spin-polarised): 12 to 14 s each on 16 vCPUs (AMD EPYC).", "r²SCAN+rVV10 relaxation, 5 runs (56 atoms): from 10 s (24 k-points, 2 steps) to 38 s (24 k-points, 14 steps) on 16 vCPUs (AMD EPYC), summing to 1.9 min.", "r²SCAN+rVV10 single point with band energies, 2 runs (56 atoms, 24 k-points): 14 s (bands at 53 k-points) and 19 s (bands at 94 k-points) on 16 vCPUs (AMD EPYC).", "Together these used 48 vCPU-minutes."]}}